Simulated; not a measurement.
{"formula": "Ca2MgPd2Ga5", "space_group": "P4/mbm", "property": "optical response and colour of a metal", "method": {"name": "r²SCAN", "program": "dft", "known_error": "In our tests on 21 metals, its reflectance near 633 nm missed the measured one by 4 percentage points in the median, but by 19 to 28 in copper, TiN and AuAl₂, and in an earlier test by 38 in VN."}, "notes": ["The spectrum is that of independent particles, without local fields or spin–orbit coupling. The free electrons' damping isn't calculated, but taken as 0.1 eV. The transitions between bands are smeared by 0.1 eV, and their lifetimes, which would smooth peaks and dips, are left out.", "A reflectance is a flat surface's at normal incidence, and the colour is that of its mirror reflection in daylight. They and ε are means over polarisations. The film is free-standing and has that mean ε, and the sunlight is AM1.5G. The sphere is far smaller than the wavelength, and a value for a range is a mean over photon energy.", "The lowest plasmon is taken as the first energy at which ε₁ rises through zero with an ε₂ under 2, or under 5 if that zero is sharp. The strongest peak of energy loss can lie far higher. Over 8 eV ε₁ often grazes zero, so the plasmon can be many eV wide, and another zero could have counted. Its energy hasn't been tested against measurement."], "structure": {"cell": {"a": 9.565, "c": 4.131}, "sites": [["Ca", "4g", 0.1823, 0.6823, 0], ["Mg", "2a", 0, 0, 0], ["Pd", "4g", 0.3863, 0.8863, 0], ["Ga", "2c", 0, 0.5, 0.5], ["Ga", "8j", 0.0586, 0.2078, 0.5]], "relaxed_in": "r²SCAN", "starting_structure": "a calculated one from the Alexandria database"}, "values": {"unscreened_plasma_energy_of_free_electrons_eV": 4.53, "least_unscreened_plasma_energy_over_polarisations_eV": 4.19, "polarisation_of_plasmon_and_onset": "along c", "lowest_plasmon_eV": 13.65, "interband_onset_eV": null, "reflectance_percent": {"450 nm": 63, "550 nm": 68, "633 nm": 66, "650 nm": 67}, "permittivity_at_633_nm": {"ε1": -11, "ε2": 20}, "interband_ε2": {"0.5 eV": 81, "0.75 eV": 64, "1 eV": 45, "1.25 eV": 35, "1.5 eV": 29, "2 eV": 20, "3 eV": 8.9, "5 eV": 6.1}, "plasmonic_quality_−ε1/ε2_at_633_nm": 0.54, "colour_CIELAB": {"L*": 85, "a*": -2, "b*": 3, "C*": 3}, "sunlight_absorbed_by_an_opaque_piece_percent": 31, "daylight_through_a_10_nm_film_percent": 23, "width_of_hyperbolic_range_eV": 0.0, "absorption_of_a_small_sphere_in_water_um2_per_um3": {"400 to 700 nm": 18, "700 to 1350 nm": 3.8}, "mean_interband_ε2_from_800_to_2500_nm": 49}, "ground_state": {"method": "r²SCAN", "program": "dft", "energy_above_hull_meV_per_atom": 107, "magnetic_order": "none"}, "notes_on_the_results": {"notes": ["The free electrons' plasma energy is 4.53 eV (4.2 across c and 5.1 along c). The plasmon is given for light polarised along c, where the crystal conducts best. With the transitions between bands, the lowest plasmon lies at 13.65 eV, where that polarisation's ε₁ rises through zero and ε₂, with the free electrons' part, is 0.44.", "For light polarised along c, the ε₂ of the transitions between bands is already over 1 at 0.3 eV, the lowest energy that is looked at, so no onset is given. A clear window, in which it stays under 1 just above the plasmon, is looked for only where the plasmon lies under 5 eV.", "At 633 nm, depending on the polarisation, it reflects 64% across c and 71% along c, a contrast of 7 points.", "The absorption of a small sphere of it in water has no strong, clear peak between 0.5 and 5 eV, but rises to 86 μm² per μm³ by 5 eV. The sphere's plasmon needs ε₁ near −3.5 and a small ε₂."]}, "run_times": {"this_property": ["r²SCAN single point with independent-particle optics (20 atoms, 192 k-points, 96-point k-mesh for the optics, 284 bands, k·p interpolation between the k-points): 5.8 min on 4 vCPUs (Intel Xeon)."]}}